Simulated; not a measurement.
{"formula": "NbCoNi4", "space_group": "F-43m", "property": "relaxed structure and formation energy", "method": {"name": "r²SCAN", "program": "dft", "known_error": "On magnetic metals in our tests, it missed measured formation enthalpies by 0.08 eV per atom and volumes by 2% on average. Its competing phases and elements may have used any of our builds. Put on one zero, their energies agreed within 0.13 meV per atom in nine of ten, but about one magnetic run in fifty ended in another state."}, "notes": ["A learned potential took the relaxation's first steps, and DFT finished it. No distortion of lower symmetry was looked for, except any that an order of spins or orbitals brings, so the crystal may be unstable against one.", "The hull is built from a list of measured and predicted phases of these elements, in the same method. Most of those were relaxed by a learned potential and then loosely by DFT, which in a few left the potential's cell as it was.", "In our tests the cohesive energies of 22 transition metals missed by 0.4 eV per atom on average, and a compound carries its elements' errors in proportion.", "The states at the Fermi level are averaged over about 0.1 eV.", "The formation energy is relative to bcc Nb, ferromagnetic fcc Co (lower in r²SCAN than its usual form) and ferromagnetic fcc Ni.", "Our list of phases has no other structure of this formula, so none was compared.", "r²SCAN puts the magnetic metals Cr, Fe and Co too low in energy beside many of their compounds, so one that has been made can seem unstable, most of all where that element is among its competing phases. In our tests, the formation energies of CoSb, Co₂P, Zr₂Co, HfCo₂, FeGe, FeSi and Cr₃Si lay about 0.1 to 0.2 eV per atom above measured ones, but those of Pt's alloys with Cr or Fe (CrPt₃, FePt, FePt₃ and Fe₃Pt) lay about as far below.", "r²SCAN can give a metal moments that are too large, or that the real one lacks, and can choose the wrong order."], "structure": {"cell": {"a": 6.559}, "sites": [["Nb", "4a", 0, 0, 0], ["Co", "4c", 0.25, 0.25, 0.25], ["Ni", "16e", 0.6242, 0.6242, 0.6242]], "relaxed_in": "r²SCAN", "before_relaxation": {"source": "a calculated one from the Alexandria database", "space_group": "F-43m", "cell": {"a": 6.614}, "sites": [["Nb", "4a", 0, 0, 0], ["Co", "4c", 0.25, 0.25, 0.25], ["Ni", "16e", 0.6242, 0.6242, 0.6242]]}}, "values": {"formation_energy_eV_per_atom": -0.15, "energy_above_hull_meV_per_atom": 46, "cohesive_energy_eV_per_atom": 5.11, "band_gap_eV": 0.0, "states_at_fermi_level_per_eV_per_atom": 0.42, "unenhanced_sommerfeld_coefficient_mJ_per_K2_per_mol_of_atoms": 0.98, "density_g_per_cm3": 9.1, "volume_Å3_per_atom": 11.76, "magnetic_order": "ferromagnetic", "kind_of_order_is_decided_in_this_method": true, "net_moment_μB_per_formula_unit": 2.12, "dimensions_of_bonding": 3, "is_polar": false, "nearest_neighbours_Å": {"Ni–Ni": 2.3, "Co–Ni": 2.72, "Nb–Ni": 2.72}, "neighbours": {"Nb": "12 Ni at 2.72 Å and 4 Co at 2.84 Å", "Co": "12 Ni at 2.72 Å and 4 Nb at 2.84 Å", "Ni": "6 Ni (3 at 2.30 and 3 at 2.33 Å), 3 Co at 2.72 Å and 3 Nb at 2.72 Å [icosahedron]"}, "lowest_mixture_of_other_formulas": [{"formula": "NbNi3", "space_group": "Pmmn", "share_of_atoms": 0.667, "formation_energy_eV_per_atom": -0.281, "structure_is_from": "the Materials Project"}, {"formula": "CoNi", "space_group": "Pmma", "share_of_atoms": 0.333, "formation_energy_eV_per_atom": -0.024, "structure_is_from": "our own calculations"}], "energy_above_that_mixture_meV_per_atom": 46}, "run_times": {"relaxation_and_ground_state": ["The learned potential PET-OMat, first guess at the structure, which DFT may not use (6 atoms): 7 s on 4 vCPUs (Intel Xeon).", "r²SCAN single point, 7 runs: from 6 s (6 atoms, 432 k-points, light settings) to 32 s (12 atoms, 216 k-points, spin-polarised, light settings) on 4 vCPUs (Intel Xeon), summing to 1.9 min.", "r²SCAN single point, 3 runs (spin-polarised): from 11 s (24 atoms, 128 k-points, light settings) to 26 s (12 atoms, 784 k-points) on 16 vCPUs, summing to 54 s.", "r²SCAN relaxation (6 atoms, 8×8×8 k-mesh, spin-polarised, 5 steps): 16 s on 4 vCPUs (Intel Xeon).", "r²SCAN relaxation (12 atoms, 256 k-points, spin-polarised, 5 steps): 24 s on 16 vCPUs (Intel Xeon).", "r²SCAN single point with band energies (6 atoms, 11×11×11 k-mesh, bands at 108 k-points, spin-polarised): 54 s on 4 vCPUs (Intel Xeon).", "Together these used 33 vCPU-minutes."]}}